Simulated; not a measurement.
{"material": "amorphous SiO₂/largely crystalline HfO₂ with an oxide layer of 75% Te and 25% Dy", "family": "dipole layers between amorphous silica and largely crystalline hafnia", "design": {"dopant": "Te", "codopant": "Dy", "share": 25}, "added_cations_1e14_per_cm2": {"Dy": 1.81, "Te": 5.44}, "method": "Learned potentials made this structure. NEP89 quenched the two films, and PET-MAD relaxed them, and then, with every mass set to 25 u, melted the middle of the stack at 5000 K, held it at 3200 K for 4.5 ps, cooled it to 1400 K in 9 ps and then to 100 K, and relaxed it. r²SCAN in our DFT code at 500 eV (PAW, Γ point, dipole correction) then relaxed it for up to 12 steps, towards 0.12 eV/Å. Atoms tagged 0 stayed where the potentials put them, and those tagged 2 moved as one body. The undoped stacks' and crystalline oxides' values were calculated beforehand in our DFT code, with the same PAW files. A threshold shift is the vacuum step of a blank, which is the same stack with a layer of HfO₂, less this stack's. The learned potential is poor for open 4f shells, so it melted Y in place of Dy, and only the DFT relaxation tells the two apart. There Dy is trivalent, with its 4f electrons held in the core, so their levels are left out of the gap.", "check_against_measurements": "This method missed its check: for six elements, differences between mean shifts were 0.32 V off, where 0.25 was allowed and predicting no change gives 0.44. That supports a large change's direction, and not its size. The other quantities are unchecked. Measured with Dy alone, in other stacks: about −0.25 V from a 1 nm cap, of which an unknown share reached the interface (Van Elshocht et al., Journal of Vacuum Science and Technology B 27, 209, 2009). No measured shift was compared for Te.", "limits": "There is no silicon channel, gate metal or fixed charge, and the layer was put at the interface by hand. The potentials have no explicit long-range electrostatics. PET-MAD's energies favour large dipoles more than r²SCAN's do, so it probably exaggerates differences between layers. The slab's free faces can set its gap. The melt's height is fixed by an assumed volume for each oxide, which the added thickness mostly repeats.", "note": "This is one small glass. Its step scatters from glass to glass by 0.6 to 1.2 V, depending on the layer, so only the mean of many is a prediction. A state's shares are as our DFT code divides it among the atoms, and another division would give other shares.", "caution": "Some of these results are doubtful; see the notes after them.", "zero_of_the_shifts": "The blank only adds HfO₂ to HfO₂, which should shift nothing, yet its vacuum step lies 0.26 ± 0.05 V from that of the stack with no layer, for an unknown cause. So the zero of these shifts is unsure by about that much, and those from the blank were mostly more negative than the measured ones.", "threshold_shift_of_all_cells_V": {"mean": -0.775, "standard_error": 0.076, "cells": 127, "mean_from_the_stack_with_no_layer": -0.503}, "r2SCAN": {"vacuum_step_hafnia_less_silica_eV": -0.157, "slab_gap_eV": 2.905, "highest_filled_state_shares": {"Si": 0.03, "O": 0.7, "Hf": 0.0, "Te": 0.26, "Dy": 0.01}, "lowest_empty_state_shares": {"Si": 0.0, "O": 0.44, "Hf": 0.08, "Te": 0.47, "Dy": 0.0}, "threshold_shift_V": -0.239, "largest_force_left_eV_per_angstrom": 0.069, "dopants": {"Dy": {"effective_coordination_number": 5.12, "oxygen_bond_angstrom": 2.219, "share_of_its_oxygens_on_Si": 0.09, "share_of_its_oxygens_on_Hf": 0.82}, "Te": {"effective_coordination_number": 3.65, "oxygen_bond_angstrom": 1.948, "share_of_its_oxygens_on_Si": 0.24, "share_of_its_oxygens_on_Hf": 0.62}}, "Si_O_Si_bridges": 44, "oxygens_on_one_Si": 8, "O_O_bonds": 0}, "structure_from_the_learned_potentials": {"cell_angstrom": [10.5, 10.5, 31.0], "elements": "Si O O Si Si Si Si O O Si Si O Si O O O O O O Si O O Si O O O O Si O Si O Si O O O O O O Si O O O Si O Si O Si Si O Si O Si Si O O Si O O O O O O O Si O Si O O O O O O O O O O Hf O O O O O O Hf Hf O Hf Hf Hf Hf O Hf O O Hf Hf Hf O O O O O O Hf Hf O O O O O O O Hf O O Hf O O O O O Hf O Hf O O O O O O O Hf O Hf O Hf Hf O O O Hf O Hf Hf Te Te O O O O O O O Dy O O O O O O Te O Te Dy Te O Te", "tags": "11100111110010101000110110011010100010101011100001110010100110110111010111121121121111111211121121112122112111212211122121112212122112112111221111111111111111111111111", "positions_angstrom": [[1.537, 0.127, 12.714], [0.053, 4.203, 11.594], [4.181, 4.143, 10.802], [3.596, 3.694, 6.708], [5.059, 10.08, 8.528], [7.84, 2.037, 12.09], [3.34, 5.097, 11.785], [10.461, 10.158, 12.418], [0.423, 3.594, 14.302], [8.116, 6.027, 13.208], [6.963, 6.134, 8.296], [6.933, 4.547, 8.586], [9.358, 10.134, 11.177], [4.485, 0.013, 5.318], [6.57, 2.042, 13.088], [4.47, 0.942, 7.832], [2.213, 10.277, 11.284], [0.477, 1.61, 7.975], [4.698, 9.013, 7.381], [1.615, 8.083, 7.167], [4.566, 0.773, 12.045], [10.307, 5.823, 9.446], [4.222, 6.594, 6.661], [0.016, 9.077, 15.121], [7.745, 3.247, 10.983], [10.227, 4.294, 7.318], [6.672, 10.283, 8.695], [5.425, 7.122, 12.958], [1.846, 5.406, 18.913], [5.058, 1.201, 6.315], [9.237, 2.258, 12.879], [3.952, 9.093, 5.917], [10.071, 0.063, 9.815], [4.401, 7.62, 5.381], [2.312, 8.982, 5.958], [0.42, 6.954, 7.095], [4.356, 6.327, 12.071], [8.428, 6.353, 7.593], [4.215, 3.034, 9.661], [5.656, 6.439, 7.404], [8.736, 8.655, 10.975], [4.059, 3.789, 8.256], [3.595, 0.443, 10.821], [3.239, 1.796, 10.012], [7.122, 3.186, 9.475], [4.502, 2.638, 5.864], [7.608, 0.792, 7.796], [0.862, 3.185, 7.792], [8.03, 2.126, 8.667], [7.52, 7.599, 10.969], [8.685, 0.843, 16.191], [0.812, 4.866, 10.307], [9.959, 5.845, 7.834], [2.048, 3.235, 6.692], [6.314, 8.069, 11.965], [10.395, 0.1, 8.229], [6.915, 7.168, 9.545], [1.39, 3.783, 9.219], [3.802, 5.15, 6.06], [4.328, 9.817, 9.912], [4.609, 7.782, 14.158], [8.996, 0.065, 7.367], [4.858, 10.006, 17.028], [5.276, 1.116, 13.454], [0.916, 9.347, 7.968], [9.977, 3.686, 13.009], [5.716, 2.44, 9.686], [8.061, 0.568, 11.451], [6.688, 1.162, 6.48], [2.053, 5.687, 10.943], [2.917, 7.122, 7.576], [8.746, 4.613, 13.57], [1.075, 8.286, 21.315], [5.763, 4.824, 19.808], [9.089, 4.838, 18.956], [6.764, 0.269, 25.682], [7.423, 3.755, 20.065], [5.079, 8.856, 19.794], [8.694, 6.045, 24.042], [6.757, 2.048, 21.02], [1.115, 6.486, 15.043], [9.958, 4.005, 23.301], [2.734, 10.382, 18.981], [3.93, 9.386, 15.038], [0.486, 3.862, 19.228], [7.347, 6.873, 18.708], [3.08, 1.578, 20.118], [5.24, 7.009, 20.939], [0.156, 2.354, 22.258], [5.292, 5.845, 24.552], [9.179, 7.616, 21.962], [5.593, 2.317, 22.757], [4.133, 0.249, 21.63], [3.605, 9.437, 24.51], [5.972, 10.311, 20.834], [10.311, 5.966, 22.789], [7.631, 7.623, 23.336], [4.137, 2.764, 21.407], [7.64, 2.518, 18.499], [1.564, 0.802, 21.396], [6.677, 4.847, 25.526], [0.018, 2.031, 18.441], [0.397, 7.546, 23.806], [5.524, 9.888, 24.491], [2.126, 6.761, 20.485], [6.598, 8.473, 21.665], [7.438, 2.712, 23.592], [6.034, 6.233, 22.728], [9.422, 2.765, 20.649], [3.59, 7.59, 22.001], [2.016, 2.508, 23.427], [2.788, 3.048, 18.804], [2.769, 0.58, 23.254], [6.09, 7.916, 24.662], [8.069, 5.508, 21.141], [3.664, 8.738, 18.267], [9.517, 10.403, 20.91], [6.41, 0.301, 22.874], [4.65, 4.132, 23.528], [9.004, 7.166, 13.994], [3.538, 6.577, 25.054], [2.939, 4.072, 22.469], [4.982, 1.225, 19.228], [8.921, 1.085, 19.341], [8.573, 9.303, 23.953], [9.917, 0.837, 23.397], [3.512, 5.258, 20.908], [8.929, 2.432, 25.631], [9.8, 7.206, 17.224], [1.865, 5.671, 23.019], [4.485, 1.323, 24.078], [9.159, 9.504, 16.502], [5.118, 3.827, 17.222], [8.207, 0.961, 24.512], [1.503, 3.335, 21.002], [10.209, 9.333, 22.679], [8.331, 4.088, 24.727], [5.719, 6.456, 16.63], [7.53, 8.357, 16.353], [1.692, 7.878, 18.718], [2.488, 7.704, 23.81], [1.483, 9.635, 23.558], [1.181, 6.316, 17.092], [3.927, 4.713, 18.82], [2.395, 2.805, 14.519], [9.026, 6.586, 19.904], [3.966, 6.852, 19.193], [2.31, 9.717, 13.829], [9.765, 9.963, 18.303], [0.43, 4.453, 17.13], [3.008, 8.301, 16.432], [4.192, 1.841, 14.438], [2.895, 4.341, 13.105], [10.18, 2.474, 16.243], [7.147, 10.472, 18.893], [1.762, 1.719, 12.983], [8.179, 6.256, 11.618], [3.196, 5.482, 16.832], [1.483, 1.529, 15.675], [6.562, 6.131, 13.678], [7.794, 6.567, 16.876], [0.267, 5.699, 20.772], [6.021, 1.001, 17.665], [0.851, 9.686, 19.716], [0.386, 7.738, 13.888], [5.6, 10.285, 14.275], [4.745, 5.044, 15.83]]}, "structure_after_r2SCAN": {"cell_angstrom": [10.5, 10.5, 31.0], "elements": "Si O O Si Si Si Si O O Si Si O Si O O O O O O Si O O Si O O O O Si O Si O Si O O O O O O Si O O O Si O Si O Si Si O Si O Si Si O O Si O O O O O O O Si O Si O O O O O O O O O O Hf O O O O O O Hf Hf O Hf Hf Hf Hf O Hf O O Hf Hf Hf O O O O O O Hf Hf O O O O O O O Hf O O Hf O O O O O Hf O Hf O O O O O O O Hf O Hf O Hf Hf O O O Hf O Hf Hf Te Te O O O O O O O Dy O O O O O O Te O Te Dy Te O Te", "tags": "11100111110010101000110110011010100010101011100001110010100110110111010111121121121111111211121121112122112111212211122121112212122112112111221111111111111111111111111", "positions_angstrom": [[1.445, 0.247, 12.703], [-0.004, 4.262, 11.601], [4.194, 4.185, 10.794], [3.596, 3.694, 6.708], [5.059, 10.08, 8.528], [7.765, 2.149, 12.128], [3.311, 5.126, 11.756], [10.371, 10.282, 12.404], [0.37, 3.73, 14.318], [7.985, 6.209, 13.275], [6.963, 6.134, 8.296], [6.933, 4.547, 8.586], [9.277, 10.222, 11.164], [4.485, 0.013, 5.318], [6.467, 2.134, 13.09], [4.47, 0.942, 7.832], [2.174, 10.339, 11.313], [0.477, 1.61, 7.975], [4.698, 9.013, 7.381], [1.615, 8.083, 7.167], [4.555, 0.729, 12.074], [10.287, 5.824, 9.442], [4.222, 6.594, 6.661], [-0.265, 9.305, 15.218], [7.708, 3.326, 10.984], [10.227, 4.294, 7.318], [6.672, 10.283, 8.695], [5.295, 7.244, 12.97], [1.221, 5.607, 18.974], [5.058, 1.201, 6.315], [9.104, 2.437, 12.986], [3.952, 9.093, 5.917], [10.037, 0.078, 9.806], [4.401, 7.62, 5.381], [2.312, 8.982, 5.958], [0.42, 6.954, 7.095], [4.287, 6.365, 12.092], [8.428, 6.353, 7.593], [4.222, 3.052, 9.672], [5.656, 6.439, 7.404], [8.614, 8.76, 10.983], [4.059, 3.789, 8.256], [3.58, 0.452, 10.841], [3.247, 1.821, 10.043], [7.118, 3.192, 9.473], [4.502, 2.638, 5.864], [7.608, 0.792, 7.796], [0.862, 3.185, 7.792], [8.03, 2.126, 8.667], [7.416, 7.679, 10.974], [8.43, 1.049, 16.157], [0.79, 4.87, 10.305], [9.959, 5.845, 7.834], [2.048, 3.235, 6.692], [6.183, 8.154, 11.933], [10.395, 0.1, 8.229], [6.894, 7.186, 9.534], [1.39, 3.783, 9.219], [3.802, 5.15, 6.06], [4.298, 9.835, 9.903], [4.426, 7.958, 14.101], [8.996, 0.065, 7.367], [4.398, 10.244, 17.098], [5.202, 1.178, 13.489], [0.916, 9.347, 7.968], [9.893, 3.85, 13.047], [5.716, 2.442, 9.689], [8.026, 0.702, 11.458], [6.688, 1.162, 6.48], [2.038, 5.704, 10.896], [2.917, 7.122, 7.576], [8.73, 4.848, 13.629], [0.46, 8.51, 21.317], [5.173, 5.065, 19.86], [8.518, 5.088, 18.983], [6.143, 0.478, 25.714], [6.831, 3.975, 20.106], [4.508, 9.067, 19.812], [8.073, 6.254, 24.074], [6.132, 2.325, 21.081], [0.757, 6.675, 15.131], [9.337, 4.214, 23.333], [2.17, 10.586, 18.986], [3.759, 9.541, 15.074], [-0.122, 4.045, 19.275], [6.789, 7.156, 18.747], [2.482, 1.78, 20.133], [4.635, 7.218, 20.984], [-0.456, 2.565, 22.3], [4.671, 6.054, 24.584], [8.562, 7.833, 21.99], [4.963, 2.545, 22.801], [3.534, 0.449, 21.652], [2.984, 9.646, 24.542], [5.364, 10.516, 20.878], [9.688, 6.174, 22.832], [7.01, 7.832, 23.368], [3.488, 2.95, 21.461], [7.076, 2.745, 18.552], [0.966, 1.018, 21.419], [6.055, 5.056, 25.558], [-0.455, 2.163, 18.493], [-0.225, 7.755, 23.838], [4.903, 10.097, 24.524], [1.523, 6.984, 20.516], [5.98, 8.68, 21.708], [6.817, 2.921, 23.625], [5.415, 6.435, 22.756], [8.832, 2.983, 20.649], [2.964, 7.8, 22.034], [1.395, 2.718, 23.459], [2.211, 3.273, 18.847], [2.147, 0.789, 23.287], [5.469, 8.125, 24.694], [7.482, 5.737, 21.169], [3.12, 8.941, 18.276], [8.932, 10.642, 20.92], [5.789, 0.51, 22.907], [4.029, 4.341, 23.561], [8.757, 7.445, 14.03], [2.917, 6.786, 25.086], [2.314, 4.286, 22.506], [4.4, 1.49, 19.266], [8.37, 1.292, 19.333], [7.952, 9.512, 23.986], [9.296, 1.046, 23.429], [2.9, 5.466, 20.949], [8.308, 2.642, 25.664], [9.243, 7.402, 17.195], [1.244, 5.88, 23.052], [3.864, 1.532, 24.111], [8.706, 9.674, 16.47], [4.58, 4.122, 17.252], [7.585, 1.17, 24.545], [0.879, 3.561, 21.046], [9.593, 9.553, 22.711], [7.71, 4.297, 24.759], [5.129, 6.753, 16.738], [7.002, 8.612, 16.34], [1.135, 8.1, 18.695], [1.867, 7.913, 23.842], [0.862, 9.844, 23.59], [0.571, 6.465, 17.156], [3.338, 4.936, 18.882], [2.295, 2.909, 14.498], [8.456, 6.814, 19.948], [3.36, 7.065, 19.253], [2.133, 9.856, 13.876], [9.153, 10.109, 18.317], [-0.132, 4.587, 17.164], [2.724, 8.487, 16.386], [4.034, 1.89, 14.388], [2.82, 4.352, 13.047], [10.028, 2.556, 16.229], [6.561, 10.733, 18.95], [1.65, 1.837, 12.972], [8.069, 6.368, 11.677], [2.632, 5.733, 16.928], [1.397, 1.685, 15.703], [6.425, 6.279, 13.743], [7.182, 6.836, 16.917], [-0.341, 5.927, 20.822], [5.455, 1.274, 17.729], [0.272, 9.903, 19.711], [0.135, 7.982, 13.989], [5.527, 10.413, 14.409], [4.162, 5.351, 15.899]]}, "notes_on_the_results": {"known_limit": "Where our DFT code holds a lanthanide's 4f shell in the core, it uses pslibrary's PAW files with an added f projector. That projector was set by agreement with VASP, so a repeat in VASP isn't wholly independent. "}, "run_times": ["melt and quench of 2 cells with the learned potential PET-MAD, 64 runs (167 atoms): 2,079 to 9,464 s each on 4 vCPUs (AMD EPYC, Intel Xeon).", "r²SCAN relaxation in our DFT code, 127 runs (167 atoms): 166 to 764 s each on 16 vCPUs (AMD EPYC, Intel Xeon).", "HSE06 single point in our DFT code, 4 runs (167 atoms): 463 to 773 s each on 16 vCPUs (AMD EPYC)."]}